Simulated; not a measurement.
{"formula": "TaWMo2", "space_group": "Imm2", "property": "relaxed structure and formation energy", "method": {"name": "r²SCAN", "program": "dft", "known_error": "On alloys and other crystals with few anions or none in our tests, it missed measured formation enthalpies by 0.05 eV per atom and volumes by 1.5% on average. Its competing phases and elements may have used any of our builds. Put on one zero, their energies agreed within 0.13 meV per atom in nine of ten, but about one magnetic run in fifty ended in another state."}, "notes": ["A learned potential took the relaxation's first steps, and DFT finished it. No distortion of lower symmetry was looked for, except any that an order of spins or orbitals brings, so the crystal may be unstable against one.", "The values with spin–orbit coupling rest on a further run, with no atom moved. All the others leave it out.", "The hull is built from a list of measured and predicted phases of these elements, in the same method. Most of those were relaxed by a learned potential and then loosely by DFT, which in a few left the potential's cell as it was.", "In our tests the cohesive energies of 22 transition metals missed by 0.4 eV per atom on average, and a compound carries its elements' errors in proportion.", "The states at the Fermi level are averaged over about 0.1 eV.", "A label such as Mo1 counts that element's sites, in the structure's order.", "The formation energy is relative to bcc Ta, bcc W and bcc Mo."], "caution": "Some of these results are doubtful; see the notes after them.", "structure": {"cell": {"a": 3.186, "b": 4.498, "c": 9.04}, "sites": [["Ta", "2a", 0, 0, 0], ["W", "2b", 0, 0.5, 0.2447], ["Mo", "2a", 0, 0, 0.4986], ["Mo", "2b", 0, 0.5, 0.7526]], "relaxed_in": "r²SCAN", "before_relaxation": {"source": "a calculated one from the Alexandria database", "space_group": "Imm2", "cell": {"a": 3.203, "b": 4.52, "c": 9.066}, "sites": [["Ta", "2a", 0, 0, 0], ["W", "2b", 0, 0.5, 0.2453], ["Mo", "2a", 0, 0, 0.4988], ["Mo", "2b", 0, 0.5, 0.7522]]}}, "values": {"formation_energy_eV_per_atom": -0.127, "energy_above_hull_meV_per_atom": 17, "cohesive_energy_eV_per_atom": 6.92, "band_gap_eV": 0.0, "states_at_fermi_level_per_eV_per_atom": 0.39, "unenhanced_sommerfeld_coefficient_mJ_per_K2_per_mol_of_atoms": 0.93, "density_g_per_cm3": 14.27, "volume_Å3_per_atom": 16.19, "magnetic_order": "none", "formation_energy_with_spin_orbit_eV_per_atom": -0.126, "band_gap_with_spin_orbit_eV": 0.0, "states_at_fermi_level_with_spin_orbit_per_eV_per_atom": 0.4, "dimensions_of_bonding": 3, "is_polar": true, "nearest_neighbours_Å": {"Mo–Mo": 2.74, "W–Mo": 2.74, "Ta–Mo": 2.76}, "neighbours": {"Ta": "8 Mo (4 at 2.76, 2 at 2.78 and 2 at 3.17 Å), 4 W (2 at 2.80 and 2 at 3.15 Å) and 2 Ta at 3.19 Å", "W": "8 Mo (2 at 2.74, 4 at 2.76 and 2 at 3.21 Å), 4 Ta (2 at 2.80 and 2 at 3.15 Å) and 2 W at 3.19 Å", "Mo1": "6 Mo (2 at 2.74, 2 at 3.19 and 2 at 3.21 Å), 4 W (2 at 2.74 and 2 at 3.21 Å) and 4 Ta at 2.76 Å", "Mo2": "6 Mo (2 at 2.74, 2 at 3.19 and 2 at 3.21 Å), 4 W at 2.76 Å and 4 Ta (2 at 2.78 and 2 at 3.17 Å)"}, "lowest_mixture_of_other_formulas": [{"formula": "Ta2W3Mo4", "space_group": "P-3m1", "share_of_atoms": 0.75, "formation_energy_eV_per_atom": -0.131, "structure_is_from": "Alexandria"}, {"formula": "TaMo2", "space_group": "I4/mmm", "share_of_atoms": 0.25, "formation_energy_eV_per_atom": -0.182, "structure_is_from": "OQMD"}], "energy_above_that_mixture_meV_per_atom": 17}, "notes_on_the_results": {"notes": ["Another structure of this formula, one from OQMD in space group Fm-3m, lies 14 meV per atom below the crystal. That structure has a formation energy of −0.141 eV per atom and 16.1 Å³ per atom, and is listed with 4 atoms in its primitive cell. On its own mesh of k-points, that structure's gap is zero in r²SCAN.", "No lower state came from starting with parallel spins."]}, "run_times": {"relaxation_and_ground_state": ["The learned potential PET-MAD, first guess at the structure, which DFT may not use (4 atoms): 13 s on 4 vCPUs (Intel Xeon).", "r²SCAN single point, 4 runs (4 atoms): from 10 s (480 k-points, light settings) to 17 s (480 k-points, spin-polarised, light settings) on 4 vCPUs (Intel Xeon), summing to 55 s.", "r²SCAN relaxation (4 atoms, 512 k-points, 6 steps): 24 s on 4 vCPUs (Intel Xeon).", "r²SCAN relaxation (4 atoms, 3,456 k-points, 7 steps): 24 s on 16 vCPUs (Intel Xeon).", "r²SCAN single point with band energies (4 atoms, 648 k-points, bands at 520 k-points): 23 s on 4 vCPUs (Intel Xeon).", "r²SCAN single point with density of states (4 atoms, 3,087 k-points): 17 s on 16 vCPUs (Intel Xeon).", "r²SCAN+SOC single point with density of states (4 atoms, 3,087 k-points): 27 s on 16 vCPUs (AMD EPYC).", "Together these used 26 vCPU-minutes."]}}